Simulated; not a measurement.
{"formula": "CoSi2", "space_group": "Fm-3m", "property": "the elastic constants, and the bulk, shear and Young's moduli, in a hybrid", "method": {"name": "small strains in a hybrid, starting from the crystal as relaxed in HSEsol", "program": "dft", "run_in": "HSEsol", "as_run": ["The DFT code strained the relaxed crystal in HSEsol. Its stresses are corrected for a coarse k-mesh by runs of r²SCAN. r²SCAN has next to no gap there, so that correction is rough."], "in_general": "The crystal is strained slightly along each independent direction, in the hybrid that relaxed it and its own magnetic order. Each cell's atoms are relaxed on a coarse k-mesh, and r²SCAN's change of stress on a fine one corrects for that, except in a magnetic or correlated insulator, or where a strain nearly closes r²SCAN's gap. The moduli are Hill's means at 0 K. The DFT code relaxes the crystal and each strained cell's atoms, and gives the stresses. Our own scripts combine them and fit the constants."}, "caution": "Some of these results are doubtful; see the notes after them.", "values": {"bulk_modulus_in_GPa": 215, "shear_modulus_in_GPa": 78, "Young's_modulus_in_GPa": 208}, "structure": {"cell": {"a": 5.266}, "sites": [["Co", "4a", 0, 0, 0], ["Si", "8c", 0.25, 0.25, 0.25]], "relaxed_in": "HSEsol", "starting_structure": "a measured one from the Crystallography Open Database"}, "notes_on_the_results": {"notes": ["The DFT code strained the relaxed crystal in HSEsol. Its stresses are corrected for a coarse k-mesh by runs of r²SCAN. r²SCAN has next to no gap there, so that correction is rough.", "Elastic constants in GPa (atoms relaxed under strains of about 2%): C₁₁ = 289, C₁₂ = 178, C₄₄ = 96.8.", "A polycrystal, by Hill's mean: bulk modulus 215 GPa, shear modulus 77.6 GPa, Young's modulus 208 GPa, Poisson's ratio 0.34.", "With 1,000 k-points on the coarse mesh in place of 729, the bulk and shear moduli are 215 and 79.0 GPa, and single strains' stiffnesses move by up to 4%.", "Held at the hybrid's lattice and not its own, and with its atoms relaxed, r²SCAN gives a bulk modulus of 224 GPa and a shear modulus of 84.9 GPa."], "on_the_method": {"caveats": ["With 1,000 k-points on the coarse mesh in place of 729, the bulk and shear moduli are 215 and 79.0 GPa, and single strains' stiffnesses move by up to 4%."]}}, "run_times": {"this_calculation": ["r²SCAN relaxation in a fixed cell for the elastic constants (3 atoms, 20×20×20 k-mesh, 1 step): 9 s on 4 vCPUs (Intel Xeon).", "r²SCAN relaxation in a fixed cell for the elastic constants, 2 runs (3 atoms, 20×20×20 k-mesh, 4 steps): 11 to 12 s each on 16 vCPUs (AMD EPYC).", "HSEsol relaxation in a fixed cell for the elastic constants, 2 runs (3 atoms, 9×9×9 k-mesh, 3 steps): 44 to 59 s each on 16 vCPUs (AMD EPYC).", "r²SCAN single point for the elastic constants, 6 runs (3 atoms): from 3 s (9×9×9 k-mesh) to 17 s (20×20×20 k-mesh) on 4 vCPUs, summing to 40 s.", "HSEsol single point for the elastic constants, 2 runs (3 atoms, 10×10×10 k-mesh): 50 to 55 s each on 16 vCPUs.", "Together these used 65 vCPU-minutes."]}}